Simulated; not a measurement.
{"series": "The coherent twin boundary on (1 1 1) in diamond-cubic C, by free carriers", "what_changes": "the free carriers", "about": "These values are gathered from the members' own records, and the series may have further members that aren't given here. A pair of members is compared in the methods that have both. The methods disagree on it if two put it in opposite orders, each by more than any stated margin, and it's otherwise too close to tell if one is within that margin. Signs are counted likewise. A percentage is null where the mean size is within the margin. Agreement between methods doesn't show that they're right.", "quantities": [{"quantity": "the fault's energy, in mJ/m²", "methods_and_checks": [{"for": ["10×10²⁰ free electrons per cm³", "2×10²⁰ free electrons per cm³", "2×10²⁰ free holes per cm³", "10×10²⁰ free holes per cm³"], "about": "r²SCAN relaxed a member in the DFT code, with plane waves and PAW, and any other functional is a single point on that structure, scaled to its own volume but for HSE06 and TASK. The carriers have a uniform background of opposite charge in place of dopants, in the neutral crystal's lattice. The smearing weakens their binding, and a deep level can draw only on the carriers of this short cell. Against measured intrinsic, I2 and single Shockley faults in 20 semiconductors, the median error was 10% (6 mJ/m²) in r²SCAN, 11% in HSE06, 18% in PBEsol and 29% in LDA. r²SCAN missed by a factor of 1.7 to 4.6 in ZnO, where it was low, and in GaN, InN, BeO, ZnS and ZnSe, where it was high. Other stackings' energies weren't checked. The effect of strain or of carriers hasn't been checked against measurements."}, {"for": ["none"], "about": "r²SCAN relaxed a member in the DFT code, with plane waves and PAW, and any other functional is a single point on that structure, scaled to its own volume but for HSE06 and TASK. Against measured intrinsic, I2 and single Shockley faults in 20 semiconductors, the median error was 10% (6 mJ/m²) in r²SCAN, 11% in HSE06, 18% in PBEsol and 29% in LDA. r²SCAN missed by a factor of 1.7 to 4.6 in ZnO, where it was low, and in GaN, InN, BeO, ZnS and ZnSe, where it was high. Other stackings' energies weren't checked."}], "members": [{"member": "10×10²⁰ free electrons per cm³", "note": "In HSE06 the DFT code warned of excitonic_instability. That is a numerical caution on a cell with little or no gap, and not a finding.", "r2SCAN": 157.0, "HSE06": 168.0, "PBEsol": 132.0, "LDA": 143.0}, {"member": "2×10²⁰ free electrons per cm³", "note": "In HSE06 the DFT code warned of excitonic_instability. That is a numerical caution on a cell with little or no gap, and not a finding.", "r2SCAN": 129.0, "HSE06": 140.0, "PBEsol": 104.0, "LDA": 114.0}, {"member": "none", "r2SCAN": 122.0, "HSE06": 134.0, "PBEsol": 98.2, "LDA": 108.0}, {"member": "2×10²⁰ free holes per cm³", "note": "In HSE06 the DFT code warned of excitonic_instability. That is a numerical caution on a cell with little or no gap, and not a finding.", "r2SCAN": 122.0, "HSE06": 133.0, "PBEsol": 97.5, "LDA": 107.0}, {"member": "10×10²⁰ free holes per cm³", "note": "In HSE06 the DFT code warned of excitonic_instability. That is a numerical caution on a cell with little or no gap, and not a finding.", "r2SCAN": 121.0, "HSE06": 132.0, "PBEsol": 96.6, "LDA": 106.0}], "agreement": {"margin": 2.0, "all methods": {"on_each_member's_sign": {"agree": 5, "disagree": 0}, "on_each_pair's_order": {"agree": 7, "disagree": 0, "too_close_to_tell": 3}}, "HSE06 against r2SCAN": {"on_each_member's_sign": {"agree": 5, "disagree": 0}, "on_each_pair's_order": {"agree": 7, "disagree": 0, "too_close_to_tell": 3}, "mean_difference": 11.2, "mean_absolute_difference_as_percent_of_the_mean_size": 8.6, "mean_absolute_difference_in_changes_between_members_as_percent_of_their_mean_size": 2.5}, "PBEsol against r2SCAN": {"on_each_member's_sign": {"agree": 5, "disagree": 0}, "on_each_pair's_order": {"agree": 7, "disagree": 0, "too_close_to_tell": 3}, "mean_difference": -24.5, "mean_absolute_difference_as_percent_of_the_mean_size": 18.8, "mean_absolute_difference_in_changes_between_members_as_percent_of_their_mean_size": 3.8}, "LDA against r2SCAN": {"on_each_member's_sign": {"agree": 5, "disagree": 0}, "on_each_pair's_order": {"agree": 7, "disagree": 0, "too_close_to_tell": 3}, "mean_difference": -14.6, "mean_absolute_difference_as_percent_of_the_mean_size": 11.2, "mean_absolute_difference_in_changes_between_members_as_percent_of_their_mean_size": 3.8}}}]}